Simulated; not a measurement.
{"series": "insertion in a surface bond, as the crystal changes (reaction: SiH₂(g) + H* → SiH₃*; face: (000-1); cover of the other sites: H)", "what_changes": "the crystal", "about": "These values are gathered from the members' own records, and the series may have further members that aren't given here. A pair of members is compared in the methods that have both. The methods disagree on it if two put it in opposite orders, each by more than any stated margin, and it's otherwise too close to tell if one is within that margin. Signs are counted likewise. A percentage is null where the mean size is within the margin. Agreement between methods doesn't show that they're right.", "quantities": [{"quantity": "the barrier from the lowest earlier minimum on the surface to the saddle, in eV"}, {"quantity": "the largest rise on the whole way from the reactants to the products, any desorption included, in eV"}, {"quantity": "the saddle's energy from the gas, in eV"}, {"quantity": "the adsorption energy, in eV", "methods_and_checks": [{"for": ["4H-SiC, at a surface C atom"], "about": "Plane-wave PAW DFT on slabs in the DFT code, with no zero-point terms. A learned potential proposed the structures, r²SCAN+rVV10 converged them, and any other method is a single point on those. This sort of step hasn't been checked against measurements. Where 17 of our saddles' energies from the gas were set against experiments, mostly for small molecules on silicon and metals, r²SCAN+rVV10 was off by 0.38 eV on average (70% of their mean size), and too low in 16. On the same structures the error was 0.30 eV (55%) in rev-vdW-DF2, 0.28 eV (51%) in RPBE. RPBE has no dispersion term, so can put a state that dispersion binds, as it does a large adsorbed molecule, far too high. The methods' agreement is therefore also counted without it. A value “on a cluster” is a hybrid's on the slab, corrected to the named method on a cluster that is cut from it, and so isn't independent of that hybrid's."}, {"for": ["GaN, at a surface N atom, with one top atom in four uncovered", "InN, at a surface N atom, with one top atom in four uncovered"], "about": "Plane-wave PAW DFT on slabs in the DFT code, with no zero-point terms. A learned potential proposed the structures, r²SCAN+rVV10 converged them, and any other method is a single point on those. This sort of step hasn't been checked against measurements. Where 17 of our saddles' energies from the gas were set against experiments, mostly for small molecules on silicon and metals, r²SCAN+rVV10 was off by 0.38 eV on average (70% of their mean size), and too low in 16. On the same structures the error was 0.30 eV (55%) in rev-vdW-DF2, 0.28 eV (51%) in RPBE. RPBE has no dispersion term, so can put a state that dispersion binds, as it does a large adsorbed molecule, far too high. The methods' agreement is therefore also counted without it."}], "members": [{"member": "4H-SiC, at a surface C atom", "note": "Its own record lists a doubt.", "r²SCAN+rVV10": -0.49, "CCSD(T) on a cluster": -0.35, "HSE06-D3(BJ)": -0.59, "rev-vdW-DF2": -0.48, "RPBE": -0.04, "ωB97M-V": -0.35}, {"member": "GaN, at a surface N atom, with one top atom in four uncovered", "note": "Its own record lists a doubt.", "r²SCAN+rVV10": -2.83, "HSE06-D3(BJ)": -2.97, "rev-vdW-DF2": -2.59, "RPBE": -2.0, "ωB97M-V": -2.72}, {"member": "InN, at a surface N atom, with one top atom in four uncovered", "note": "Its own record lists a doubt. In its adsorbed state a bond of the surface's own has already changed.", "r²SCAN+rVV10": -3.71, "HSE06-D3(BJ)": -3.72, "rev-vdW-DF2": -3.48, "RPBE": -3.07}], "agreement": {"margin": 0.03, "all methods but CCSD(T) on a cluster and RPBE": {"on_each_member's_sign": {"agree": 3, "disagree": 0}, "on_each_pair's_order": {"agree": 3, "disagree": 0}}, "all methods": {"on_each_member's_sign": {"agree": 3, "disagree": 0}, "on_each_pair's_order": {"agree": 3, "disagree": 0}}, "HSE06-D3(BJ) against r²SCAN+rVV10": {"on_each_member's_sign": {"agree": 3, "disagree": 0}, "on_each_pair's_order": {"agree": 3, "disagree": 0}, "mean_difference": -0.0833, "mean_absolute_difference_as_percent_of_the_mean_size": 3.6, "mean_absolute_difference_in_changes_between_members_as_percent_of_their_mean_size": 4.0}, "rev-vdW-DF2 against r²SCAN+rVV10": {"on_each_member's_sign": {"agree": 3, "disagree": 0}, "on_each_pair's_order": {"agree": 3, "disagree": 0}, "mean_difference": 0.16, "mean_absolute_difference_as_percent_of_the_mean_size": 6.8, "mean_absolute_difference_in_changes_between_members_as_percent_of_their_mean_size": 7.1}, "ωB97M-V against r²SCAN+rVV10": {"on_each_member's_sign": {"agree": 2, "disagree": 0}, "on_each_pair's_order": {"agree": 1, "disagree": 0}, "mean_difference": 0.125, "mean_absolute_difference_as_percent_of_the_mean_size": 7.5, "mean_absolute_difference_in_changes_between_members_as_percent_of_their_mean_size": 1.3}, "RPBE against r²SCAN+rVV10": {"on_each_member's_sign": {"agree": 3, "disagree": 0}, "on_each_pair's_order": {"agree": 3, "disagree": 0}, "mean_difference": 0.64, "mean_absolute_difference_as_percent_of_the_mean_size": 27.3, "mean_absolute_difference_in_changes_between_members_as_percent_of_their_mean_size": 11.8}}}, {"quantity": "the reaction energy, in eV", "methods_and_checks": [{"for": ["4H-SiC, at a surface C atom"], "about": "Plane-wave PAW DFT on slabs in the DFT code, with no zero-point terms. A learned potential proposed the structures, r²SCAN+rVV10 converged them, and any other method is a single point on those. This sort of step hasn't been checked against measurements. Where 17 of our saddles' energies from the gas were set against experiments, mostly for small molecules on silicon and metals, r²SCAN+rVV10 was off by 0.38 eV on average (70% of their mean size), and too low in 16. On the same structures the error was 0.30 eV (55%) in rev-vdW-DF2, 0.28 eV (51%) in RPBE. RPBE has no dispersion term, so can put a state that dispersion binds, as it does a large adsorbed molecule, far too high. The methods' agreement is therefore also counted without it. A value “on a cluster” is a hybrid's on the slab, corrected to the named method on a cluster that is cut from it, and so isn't independent of that hybrid's."}, {"for": ["GaN, at a surface N atom, with one top atom in four uncovered", "InN, at a surface N atom, with one top atom in four uncovered"], "about": "Plane-wave PAW DFT on slabs in the DFT code, with no zero-point terms. A learned potential proposed the structures, r²SCAN+rVV10 converged them, and any other method is a single point on those. This sort of step hasn't been checked against measurements. Where 17 of our saddles' energies from the gas were set against experiments, mostly for small molecules on silicon and metals, r²SCAN+rVV10 was off by 0.38 eV on average (70% of their mean size), and too low in 16. On the same structures the error was 0.30 eV (55%) in rev-vdW-DF2, 0.28 eV (51%) in RPBE. RPBE has no dispersion term, so can put a state that dispersion binds, as it does a large adsorbed molecule, far too high. The methods' agreement is therefore also counted without it."}], "members": [{"member": "4H-SiC, at a surface C atom", "note": "Its own record lists a doubt.", "r²SCAN+rVV10": -3.01, "CCSD(T) on a cluster": -2.85, "HSE06-D3(BJ)": -3.08, "rev-vdW-DF2": -2.75, "RPBE": -2.21, "ωB97M-V": -2.82}, {"member": "GaN, at a surface N atom, with one top atom in four uncovered", "note": "Its own record lists a doubt.", "r²SCAN+rVV10": -3.25, "HSE06-D3(BJ)": -3.25, "rev-vdW-DF2": -2.95, "RPBE": -2.41, "ωB97M-V": -3.04}, {"member": "InN, at a surface N atom, with one top atom in four uncovered", "note": "Its own record lists a doubt.", "r²SCAN+rVV10": -3.32, "HSE06-D3(BJ)": -3.29, "rev-vdW-DF2": -2.99, "RPBE": -2.52}], "agreement": {"margin": 0.03, "all methods but CCSD(T) on a cluster and RPBE": {"on_each_member's_sign": {"agree": 3, "disagree": 0}, "on_each_pair's_order": {"agree": 3, "disagree": 0}}, "all methods": {"on_each_member's_sign": {"agree": 3, "disagree": 0}, "on_each_pair's_order": {"agree": 3, "disagree": 0}}, "HSE06-D3(BJ) against r²SCAN+rVV10": {"on_each_member's_sign": {"agree": 3, "disagree": 0}, "on_each_pair's_order": {"agree": 3, "disagree": 0}, "mean_difference": -0.0133, "mean_absolute_difference_as_percent_of_the_mean_size": 1.0, "mean_absolute_difference_in_changes_between_members_as_percent_of_their_mean_size": 32.3}, "rev-vdW-DF2 against r²SCAN+rVV10": {"on_each_member's_sign": {"agree": 3, "disagree": 0}, "on_each_pair's_order": {"agree": 3, "disagree": 0}, "mean_difference": 0.297, "mean_absolute_difference_as_percent_of_the_mean_size": 9.3, "mean_absolute_difference_in_changes_between_members_as_percent_of_their_mean_size": 22.6}, "ωB97M-V against r²SCAN+rVV10": {"on_each_member's_sign": {"agree": 2, "disagree": 0}, "on_each_pair's_order": {"agree": 1, "disagree": 0}, "mean_difference": 0.2, "mean_absolute_difference_as_percent_of_the_mean_size": 6.4, "mean_absolute_difference_in_changes_between_members_as_percent_of_their_mean_size": 8.3}, "RPBE against r²SCAN+rVV10": {"on_each_member's_sign": {"agree": 3, "disagree": 0}, "on_each_pair's_order": {"agree": 3, "disagree": 0}, "mean_difference": 0.813, "mean_absolute_difference_as_percent_of_the_mean_size": 25.5, "mean_absolute_difference_in_changes_between_members_as_percent_of_their_mean_size": 12.9}}}]}